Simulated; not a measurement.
{"formula": "ZnO", "crystal": "ZnO", "space_group": "P6_3mc", "property": "how much a point defect lowers the lattice thermal conductivity", "of": {"defect": "Ge on Zn's site", "site": "2b (0.3333, 0.6667, -0.0003)", "charge": 2, "unpaired_electrons": 0, "guest's_distance_from_that_site_in_r²SCAN_Å": 0.01, "masses_amu": {"Ge": 72.6, "Zn": 65.4}, "1e20_per_cm3_as_percent_of_the_atoms": 0.12}, "series": ["Defects on Zn's site in ZnO, at a charge of +2, as scatterers of heat", "Ge on Zn's site in ZnO, at each charge, as a scatterer of heat", "Ge on Zn's site in different crystals, at a charge of +2, as a scatterer of heat"], "method": {"programs": "VASP 6.6.1 for the forces, phono3py 4.13 for three-phonon scattering and the Boltzmann equation, FourPhonon 1.3 for four-phonon scattering, and our own scripts for the sum over the three lowest branches, isotope scattering (by Tamura's formula), relaxations, force constants and T-matrix", "steps": ["The defect's spin and starting structure were taken from a separate search of ours in VASP, among several structures. By that search's energies in r²SCAN, set against HSE06's band edges, this is its stable charge for Fermi levels from 0 to 2.41 eV above the valence-band top, in a gap of 2.54 eV.", "It was relaxed in r²SCAN in supercells of 72 and 192 sites, and from r²SCAN's structure in HSE06 and in PBEsol in 72, each at that method's own lattice constants, in a uniform background charge. Since one k-point can distort a defect in the small supercell, r²SCAN relaxed it there with 3 symmetric ones, and the force that one alone then leaves was taken out of the other two methods' relaxations. Its distances and stretching constants are given for the large supercell in r²SCAN, and for the small one in the other two.", "In each of those, force constants were calculated for the guest and its first neighbours, and for any far-moved or spin-bearing atoms and their neighbours, by moves of ±0.02 Å, with symmetry used for equivalent atoms. In r²SCAN's small supercell that was done for the nearest 18 atoms, out to about the second neighbours, and every method takes the outer ones' part from there. HSE06 and PBEsol take the change from the small supercell to the large one from r²SCAN. Further out, to about 9 Å, the change in the force constants comes from the defect's strain and the pure crystal's third-order constants.", "Each phonon's rate of scattering is the T-matrix's, which holds to all orders for one defect in an endless crystal (after Mingo and others, 2010). It's averaged over the defect's orientations, multiplied by the concentration, and added to the phonon's other rates. A rate that is given for a frequency is a weighted mean over the phonons within about 12% of it, each scaled to it as the fourth power (or within about 20% and as the square, for the pure crystal's). So near a sharp resonance it can be far from the rate at that very frequency. Mass and bonds interfere, so their separate parts don't add up to the whole. A resonance here is a frequency at which one scattering channel's phase shift rises through an odd multiple of π/2, where that channel scatters as strongly as it can. It may be sharp or very broad, and is counted only if the shift goes on by at least 0.1π before it falls back. The shifts are found with the crystal's spectrum smoothed over about 0.2% of its highest frequency, so a resonance that needs a sharper feature of that spectrum, such as a flat band's edge, isn't counted. In 200 tests on coarser grids of frequencies and wavevectors, 96% gave the same result within 3%. In the others the lowest resonance moved by up to 60%, or was found on only one grid.", "The pure crystal was relaxed in each method, at 0 K and with no thermal expansion. HSE06's was relaxed in r²SCAN with the hybrid's change in the forces and stress added, as found in a supercell of 72 atoms.", "Its harmonic force constants come from moving each atom by ±0.02 Å, in r²SCAN in a supercell of 192 atoms. HSE06's and PBEsol's are those, plus the method's own difference from r²SCAN in 72 atoms. Each supercell has one k-point, away from Γ, and a cutoff of 420 eV. The dipoles' long-range part has VASP's Born charges in PBEsol, and the electronic permittivity in r²SCAN from our DFT code. It's multiplied by 1.09 in HSE06 and 0.88 in PBEsol, as fitted to their distant force constants.", "Its third- and fourth-order constants were fitted to the forces in small, randomly shaken supercells, in r²SCAN and in PBEsol. HSE06 has no fit of its own. It takes r²SCAN's, with the third order multiplied by 0.94, the ratio of the two methods' cubic forces in one shaken supercell.", "The conductivity is the lattice's alone, with three-phonon, four-phonon and natural isotope scattering, and is a mean over directions unless one is named. Relaxation times were summed over a mesh of 10,625 wavevectors, except in the three lowest branches, which our own script summed over 6,000 distinct ones that crowd towards Γ. There the three- and four-phonon rates are interpolated, with the three-phonon ones near Γ calculated on meshes two and four times as fine. For longer waves than were calculated, both are taken to fall as the square of the frequency. What the full solution of the Boltzmann equation adds to the relaxation times' result was taken from a mesh of 2,025 wavevectors, and the tunnelling between branches was added."], "known_error": "This method missed our pass mark against measurements at 300 K. For 11 impurities that give few free carriers, r²SCAN's added thermal resistivity is typically off by a factor of 1.6, either way, where the mark was 1.5. The worst three are off by 2.5 to 3, and the conductivity itself typically by 22%. Of 21 pairs of their samples that differ clearly, 15 are in the right order. A twelfth impurity gave no result. No oxide is in that check. It's much worse for dopants that give free carriers. For five in Si, 3C-SiC and GaN, the measured added resistivity is typically four times r²SCAN's, and can be far more, probably because the carriers' own scattering is left out. So these values aren't those of a crystal with that many free carriers. The change in the force constants is cut off beyond the nearest atoms, in every method alike. Against r²SCAN's own forces for a frozen sound wave, on ten dopants, that put the bonds' part of the scattering off by about 10% in the middle of the acoustic band, and by a typical factor of 1.5 (2.7 at worst) at the lowest frequencies tested, either way. Against published calculations of 12 defects, r²SCAN's added resistivity is within 40% for nine. For three shallow dopants it's about two to four times smaller than theirs, which we haven't explained."}, "results": {"r²SCAN": {"mean_conductivity_at_300_K_without_free_carriers_W_per_m_K": {"pure": 45.6, "1e17 per cm³": 45.6, "1e18 per cm³": 45.4, "1e19 per cm³": 44.0, "1e20 per cm³": 34.8, "1e21 per cm³": 16.1}, "defects_per_cm3_that_lower_it_by": {"a tenth": 3.2e+19, "half": 4.3e+20}, "with_1e20_defects_per_cm3": {"fall_at_300_K_percent": 24, "added_thermal_resistivity_at_300_K_m_K_per_kW": 6.8, "conductivity_at_300_K_with_part_of_the_scattering_W_per_m_K": {"the change of mass alone": 45.4, "the change of the bonds alone": 34.8}, "other_conductivities_W_per_m_K": {"across c, at 300 K": {"pure": 44.1, "with_defects": 33.9}, "along c, at 300 K": {"pure": 48.6, "with_defects": 36.6}, "at 200 K": {"pure": 77.9, "with_defects": 52.8}, "at 400 K": {"pure": 31.5, "with_defects": 25.8}, "at 600 K": {"pure": 18.9, "with_defects": 16.6}, "with boundaries that limit free paths to 20 nm, at 300 K": {"pure": 11.0, "with_defects": 9.39}, "with boundaries that limit free paths to 100 nm, at 300 K": {"pure": 22.2, "with_defects": 17.4}, "with boundaries that limit free paths to 1000 nm, at 300 K": {"pure": 36.3, "with_defects": 27.5}}, "below_which_half_of_the_heat_is_carried_by_relaxation_times_at_300_K": {"frequency_THz": {"pure": 2.4}, "free_path_nm": {"pure": 98}}, "mean_scattering_rates_of_phonons_at_300_K_per_ns": {"1.5 THz": {"by_the_defects": 1.3, "by_their_mass_alone": 0.013, "by_their_bonds_alone": 1.3, "in_the_pure_crystal": 14}, "2 THz": {"by_the_defects": 4.5, "by_their_mass_alone": 0.05, "by_their_bonds_alone": 4.4, "in_the_pure_crystal": 22}, "3 THz": {"by_the_defects": 42, "by_their_mass_alone": 0.72, "by_their_bonds_alone": 42, "in_the_pure_crystal": 72}, "4 THz": {"by_the_defects": 49, "by_their_mass_alone": 0.88, "by_their_bonds_alone": 51, "in_the_pure_crystal": 120}}}, "lowest_resonance": "none up to 5.8 THz, below which over 90% of the pure crystal's heat is carried", "the_guest's_neighbours": [{"to": "4 O", "distance_Å": 1.8, "stretching_constant_eV_per_Å2": 17.9}], "Zn's_neighbours_in_the_pure_crystal": [{"to": "3 O", "distance_Å": 1.97, "stretching_constant_eV_per_Å2": 6.0}, {"to": "1 O", "distance_Å": 1.98, "stretching_constant_eV_per_Å2": 5.6}], "principal_stiffnesses_against_moving_that_atom_alone_eV_per_Å2": {"Ge": [33.0, 34.7, 34.7], "Zn in the pure crystal": [10.8, 11.5, 11.5]}}, "HSE06": {"mean_conductivity_at_300_K_without_free_carriers_W_per_m_K": {"pure": 51.5, "1e17 per cm³": 51.5, "1e18 per cm³": 51.3, "1e19 per cm³": 49.7, "1e20 per cm³": 39.4, "1e21 per cm³": 19.1}, "defects_per_cm3_that_lower_it_by": {"a tenth": 3.1e+19, "half": 4.5e+20}, "with_1e20_defects_per_cm3": {"fall_at_300_K_percent": 24, "added_thermal_resistivity_at_300_K_m_K_per_kW": 6.0, "conductivity_at_300_K_with_part_of_the_scattering_W_per_m_K": {"the change of mass alone": 51.3, "the change of the bonds alone": 39.4}, "other_conductivities_W_per_m_K": {"across c, at 300 K": {"pure": 50.4, "with_defects": 38.9}, "along c, at 300 K": {"pure": 53.7, "with_defects": 40.3}, "at 200 K": {"pure": 88.8, "with_defects": 60.6}, "at 400 K": {"pure": 35.4, "with_defects": 28.9}, "at 600 K": {"pure": 21.1, "with_defects": 18.5}, "with boundaries that limit free paths to 20 nm, at 300 K": {"pure": 11.0, "with_defects": 9.23}, "with boundaries that limit free paths to 100 nm, at 300 K": {"pure": 22.6, "with_defects": 17.5}, "with boundaries that limit free paths to 1000 nm, at 300 K": {"pure": 39.1, "with_defects": 29.3}}, "below_which_half_of_the_heat_is_carried_by_relaxation_times_at_300_K": {"frequency_THz": {"pure": 2.3}, "free_path_nm": {"pure": 140}}, "mean_scattering_rates_of_phonons_at_300_K_per_ns": {"1.5 THz": {"by_the_defects": 0.99, "by_their_mass_alone": 0.011, "by_their_bonds_alone": 0.98, "in_the_pure_crystal": 11}, "2 THz": {"by_the_defects": 3.4, "by_their_mass_alone": 0.042, "by_their_bonds_alone": 3.4, "in_the_pure_crystal": 18}, "3 THz": {"by_the_defects": 44, "by_their_mass_alone": 0.64, "by_their_bonds_alone": 44, "in_the_pure_crystal": 66}, "4 THz": {"by_the_defects": 58, "by_their_mass_alone": 0.93, "by_their_bonds_alone": 60, "in_the_pure_crystal": 130}}}, "lowest_resonance": "none up to 5.7 THz, below which over 90% of the pure crystal's heat is carried", "the_guest's_neighbours": [{"to": "4 O", "distance_Å": 1.79, "stretching_constant_eV_per_Å2": 17.7}], "Zn's_neighbours_in_the_pure_crystal": [{"to": "3 O", "distance_Å": 1.98, "stretching_constant_eV_per_Å2": 5.6}, {"to": "1 O", "distance_Å": 1.99, "stretching_constant_eV_per_Å2": 5.2}], "principal_stiffnesses_against_moving_that_atom_alone_eV_per_Å2": {"Ge": [33.6, 35.5, 35.5], "Zn in the pure crystal": [10.6, 11.4, 11.4]}}, "PBEsol": {"mean_conductivity_at_300_K_without_free_carriers_W_per_m_K": {"pure": 44.0, "1e17 per cm³": 43.9, "1e18 per cm³": 43.8, "1e19 per cm³": 42.5, "1e20 per cm³": 34.2, "1e21 per cm³": 16.3}, "defects_per_cm3_that_lower_it_by": {"a tenth": 3.5e+19, "half": 4.7e+20}, "with_1e20_defects_per_cm3": {"fall_at_300_K_percent": 22, "added_thermal_resistivity_at_300_K_m_K_per_kW": 6.5, "conductivity_at_300_K_with_part_of_the_scattering_W_per_m_K": {"the change of mass alone": 43.8, "the change of the bonds alone": 34.1}, "other_conductivities_W_per_m_K": {"across c, at 300 K": {"pure": 42.8, "with_defects": 33.5}, "along c, at 300 K": {"pure": 46.3, "with_defects": 35.5}, "at 200 K": {"pure": 75.2, "with_defects": 52.3}, "at 400 K": {"pure": 30.4, "with_defects": 25.2}, "at 600 K": {"pure": 17.9, "with_defects": 15.9}, "with boundaries that limit free paths to 20 nm, at 300 K": {"pure": 10.4, "with_defects": 8.88}, "with boundaries that limit free paths to 100 nm, at 300 K": {"pure": 20.8, "with_defects": 16.6}, "with boundaries that limit free paths to 1000 nm, at 300 K": {"pure": 34.5, "with_defects": 26.6}}, "below_which_half_of_the_heat_is_carried_by_relaxation_times_at_300_K": {"frequency_THz": {"pure": 2.2}, "free_path_nm": {"pure": 110}}, "mean_scattering_rates_of_phonons_at_300_K_per_ns": {"1.5 THz": {"by_the_defects": 1.3, "by_their_mass_alone": 0.014, "by_their_bonds_alone": 1.3, "in_the_pure_crystal": 13}, "2 THz": {"by_the_defects": 4.6, "by_their_mass_alone": 0.056, "by_their_bonds_alone": 4.6, "in_the_pure_crystal": 22}, "3 THz": {"by_the_defects": 40, "by_their_mass_alone": 0.75, "by_their_bonds_alone": 41, "in_the_pure_crystal": 77}, "4 THz": {"by_the_defects": 44, "by_their_mass_alone": 0.85, "by_their_bonds_alone": 46, "in_the_pure_crystal": 120}}}, "lowest_resonance": "none up to 5.6 THz, below which over 90% of the pure crystal's heat is carried", "the_guest's_neighbours": [{"to": "4 O", "distance_Å": 1.82, "stretching_constant_eV_per_Å2": 15.9}], "Zn's_neighbours_in_the_pure_crystal": [{"to": "4 O", "distance_Å": 1.97, "stretching_constant_eV_per_Å2": 5.6}], "principal_stiffnesses_against_moving_that_atom_alone_eV_per_Å2": {"Ge": [29.8, 31.4, 31.4], "Zn in the pure crystal": [10.4, 10.9, 10.9]}}}, "agreement": "At 300 K, 1e20 of these defects per cm³ lower the mean conductivity by 24% in r²SCAN, 24% in HSE06 and 22% in PBEsol. So the methods agree closely on the added resistivity, whose largest value is 1.13 times the smallest. Beside that of the Zn that it replaces, the guest's mean stiffness is 202% higher in r²SCAN, 212% higher in HSE06 and 188% higher in PBEsol. In every method the change of the bonds alone scatters more than that of mass. None of them has a resonance in the range that was searched.", "structure": {"host": {"cell_in_Å": {"r²SCAN": {"a": 3.241, "c": 5.22}, "HSE06": {"a": 3.255, "c": 5.244}, "PBEsol": {"a": 3.236, "c": 5.225}}, "sites_in_r²SCAN": [["Zn", "2b", 0.3333, 0.6667, -0.0003], ["O", "2b", 0.3333, 0.6667, 0.3793]], "starting_structure": "a measured one from the Crystallography Open Database"}, "the_guest's_place_in_r²SCAN_as_fractions_of_the_cell": [0.333, 0.667, 0.001], "nearby_atoms_in_r²SCAN_in_Å_from_the_guest_with_x_along_a_and_y_in_the_plane_of_a_and_b": [["Ge", 0.0, 0.0, 0.0], ["O", 0.0, 0.0, 1.8], ["O", 1.48, -0.85, -0.57], ["O", 0.0, 1.7, -0.57], ["O", -1.48, -0.85, -0.57], ["O", 0.0, 0.0, -3.21], ["Zn", 1.68, -0.97, 2.64], ["Zn", 1.63, -0.94, -2.69], ["Zn", 0.0, 1.94, 2.64], ["Zn", 0.0, 1.88, -2.69], ["Zn", -1.68, -0.97, 2.64], ["Zn", -1.63, -0.94, -2.69], ["Zn", -1.68, 2.85, 0.02], ["Zn", 1.62, -2.88, 0.01], ["Zn", 3.31, 0.04, 0.02], ["Zn", 1.69, 2.85, 0.02], ["Zn", -3.31, 0.04, 0.02], ["Zn", -1.62, -2.88, 0.01]]}, "notes": {"on all the methods": ["These values are for this defect alone, spread at random, with no clusters or precipitates. The higher concentrations may be far more than the crystal can dissolve.", "A charged defect comes with free carriers or with other defects that balance its charge, and their own scattering is left out, as is any heat that carriers conduct. For a shallow dopant, the free carriers can scatter more than the dopant does.", "The charge's pull on the ions is included only within the supercell. In 16 tests in r²SCAN, carrying it on to 11 Å by Coulomb's law typically raised the added resistivity by about 10% (from −4 to +21%), so it's probably a little low here, unless other charges screen that pull. The rates at the lowest frequencies typically rose by half, and at most nearly threefold, while some others fell. In 56 more tests it moved the lowest resonance by over 10% in about a tenth, and at most by a factor of two.", "Spin–orbit coupling is left out.", "In r²SCAN, the added resistivity at 1e20 per cm³ changes by 3.6% without the finest mesh of wavevectors, by relaxation times, and by 7.5% if the second neighbours' own force constants come from the strain alone.", "The pure crystal's own force constants and scattering rates were calculated once beforehand, in 715 core-hours, which the runs below leave out.", "VASP prints its BRMIX warning once in a charged cell's first, rough run, since that starts from neutral atoms' density. That one is harmless."]}, "run_times": ["r²SCAN relaxation in VASP, 3 runs (72 to 192 atoms): 1,006 to 2,958 s each on 32 vCPUs (AMD EPYC, Intel Xeon).", "r²SCAN relaxation in VASP (72 atoms): 193 s on 16 vCPUs (Intel Xeon).", "r²SCAN force constants in VASP, 2 runs (72 atoms): 1,957 to 3,739 s each on 16 vCPUs (AMD EPYC, Intel Xeon).", "the change in the force constants, and the supercell's stability, 8 runs: 2 s each on 4 vCPUs (AMD EPYC, Intel Xeon).", "r²SCAN force constants in VASP, 3 runs (192 atoms): 3,016 to 5,130 s each on 32 vCPUs (AMD EPYC).", "the T-matrix, and the Boltzmann equation in phono3py, 3 runs: 184 to 241 s each on 16 vCPUs (AMD EPYC, Intel Xeon).", "the scattering's phase shifts, for any resonances, 3 runs: 62 to 86 s each on 16 vCPUs (AMD EPYC).", "HSE06 relaxation in VASP (72 atoms): 893 s on 32 vCPUs (Intel Xeon).", "HSE06 force constants in VASP, 3 runs (72 atoms): 1,616 to 2,194 s each on 32 vCPUs (AMD EPYC).", "PBEsol relaxation in VASP (72 atoms): 226 s on 16 vCPUs (AMD EPYC).", "PBEsol force constants in VASP (72 atoms): 1,208 s on 16 vCPUs (AMD EPYC)."]}